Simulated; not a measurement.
{"formula": "Pd2AgAu", "space_group": "I4/mmm", "property": "band gap", "method": {"name": "HSE06, without phonons or spin–orbit coupling", "program": "dft", "known_error": "In our tests HSE06 closed several narrow gaps, of up to 0.3 eV, and an optical one of 0.75 eV. A zero can also be false where the real crystal has a lower symmetry."}, "structure": {"cell": {"a": 4.018, "c": 7.964}, "sites": [["Pd", "4d", 0, 0.5, 0.25], ["Ag", "2a", 0, 0, 0], ["Au", "2b", 0, 0, 0.5]], "relaxed_in": "r²SCAN", "starting_structure": "a calculated one from the Alexandria database"}, "values": {"band_gap_eV": 0.0, "band_gap_with_spin_orbit_eV": null}, "ground_state": {"method": "r²SCAN", "program": "dft", "energy_above_hull_meV_per_atom": 11, "band_gap_eV": 0.0, "band_gap_with_spin_orbit_eV": 0.0, "magnetic_order": "none"}, "notes_on_the_results": {"notes": ["HSE06 with spin–orbit coupling wasn't run, since so plain a metal would have no gap with it either.", "The remaining notes are on the crystal's structure and ground state.", "The crystal lies 11 meV per atom above another structure of this formula, one built by analogy with a form of LiPd₂Au, in space group Imma."]}, "run_times": {"this_property": ["HSE06 single point with band energies (4 atoms, 245 k-points, bands at 10 k-points): 10 s on 16 vCPUs (AMD EPYC)."]}}